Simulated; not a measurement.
{"material": "Im-3m Ra(110) on I4/mmm SrGa₄(101)", "family": "joints between two conductors", "design": {"substrate": "SrGa4", "film": "Ra", "fit": 1}, "method": "One abrupt interface between two stoichiometric slabs in vacuum, at 0 K, with the film strained to the substrate. Indices are on the axes of each space group's standard setting. Each crystal was relaxed beforehand in r²SCAN+rVV10 in VASP. The learned potential PET-MAD ranked its faces and endings, and with D3 chose the arrangement, and but for magnetic metals and some other magnets set the film's thinning and inner displacements and each slab's far face, which DFT holds as they are. r²SCAN+rVV10 in our DFT code (PAW, 480 eV, dipole correction) relaxed up to 6 Å on each side of the interface, and the same atoms of each slab alone, for up to three pairs of endings. The values are those of the pair with the highest work of separation less the cost of its two cuts, which is the potential's less what the bare slabs gain in DFT.", "check_against_measurements": {"summary": "The works were compared with published values for 30 pairs. The 6 pairs of solid elements, whose values rest on estimated surface energies, were 0.27 J/m² off (root mean square), but the 24 of a metal on a carbide, nitride or boride, mostly measured as liquid drops and then raised by 28% (the median by which the solid metals' calculated surface energies exceed their liquids' measured surface tensions), were 1.3 J/m² too high on average, and their differences hardly beat predicting none (1.15 against 1.26 J/m²). The work functions of 41 faces, nearly all of elements, were 0.31 eV off, and 0.11 eV too low on average. Works between other compounds, and the distance, are unchecked. About a fifth of the library was added after this comparison: most of its magnets, ordered alloys and semimetals, every crystal of over 24 atoms, and those with Pr, Nd or a noble gas.", "properties": {"work of separation": {"bar": "missed, with an error in a change of 1.18 J/m², against a bar of 0.45 and 1.44 for predicting no change", "least_change_taken_as_resolved": "1.45 J/m²"}, "contact potential": {"bar": "missed, with an error in a change of 0.41 eV, against a bar of 0.30 and 0.82 for predicting no change", "least_change_taken_as_resolved": "0.45 eV"}}}, "warnings": ["Nothing tests how far the two crystals would react in time, or whether this interface could be grown. Other faces, endings or oxygen contents can give very different values."], "caution": "Some of these results are doubtful; see the notes after them.", "substrate": {"formula": "SrGa4", "space_group": "I4/mmm", "lattice_lengths_A": [4.405, 4.405, 10.643], "face": "(101)", "cells_in_the_ending": 1, "outer_planes_before_relaxing": "Ga, Ga at 0.5 Å, Ga at 1.5 Å, Ga at 2.0 Å", "on_the_relaxed_bare_face": "each element's outermost atom lies at a depth of 0.0 Å for Ga and 3.0 Å for Sr", "bare_work_function_eV": 4.51}, "film": {"formula": "Ra", "space_group": "Im-3m", "lattice_lengths_A": [5.197, 5.197, 5.197], "face": "(110)", "cells_in_the_ending": 1, "outer_planes_before_relaxing": "Ra, Ra at 3.7 Å", "note": "The lattice lengths are the unstrained crystal's, and the bare levels the strained film's.", "bare_work_function_eV": 2.36}, "fit": "4 cells of Ra(110) on 3 of SrGa₄(101), with [1-11] along [1-3-1], in 76.1 Å² and 61 atoms; the film is strained by +2.8% and −3.1% in the plane and +0.1% along its normal", "values": {"work_of_separation_J_per_m2": 1.76, "shortest_distance_across_A": 3.26, "contact_potential_eV": -2.15}, "standard_errors": {}, "definitions": {"work_of_separation_J_per_m2": "The energy to part the interface into two relaxed slabs, with the film still strained.", "shortest_distance_across_A": "The shortest distance between an atom of the substrate and one of the film.", "contact_potential_eV": "The film's work function less the substrate's, on the bare faces that join."}, "search": ["the learned potential PET-MAD, with D3's dispersion, relaxed 30 placings of 3 pairs of endings, and has a work of separation of 1.69 J/m² for this one", "SrGa₄ ends, before relaxing and in one cell of its face, in Ga, Ga at 0.5 Å, Ga at 1.5 Å, Ga at 2.0 Å"], "other_endings": ["in the same DFT with SrGa₄ ending in Ga, Ga at 0.5 Å, Sr at 1.6 Å, Ga at 2.6 Å, which ranks 0.44 J/m² behind: contact potential −1.93 eV and work of separation 1.39 J/m², with a bare work function of 4.29 eV for SrGa₄ and Ra–Ga nearest across (its joined cell's furthest atom, of Ra, moved 0.53 Å)", "in the same DFT with SrGa₄ ending in Sr, Ga at 1.0 Å, Ga at 1.6 Å, Ga at 2.5 Å, which ranks 1.09 J/m² behind: contact potential +0.02 eV and work of separation 0.67 J/m², with a bare work function of 2.34 eV for SrGa₄ and Ra–Ga nearest across (its joined cell's furthest atom, of Ga, moved 0.72 Å)"], "bonding": "shortest distance across 3.26 Å (Ra–Ga, the film's atom first); contacts within 1.17 times their covalent radii and 0.7 Å of both atoms' shortest: Ra–Ga 38.1 per nm² at 3.26–3.87 Å", "structure": {"cell_A": [[6.608, 5.759, 0.0], [-6.608, 5.759, 0.0], [0.0, 0.0, 38.4]], "symbols": "Sr Ga Ga Ga Ga Sr Ga Ga Ga Ga Sr Ga Ga Ga Ga Sr Ga Ga Ga Ga Sr Ga Ga Ga Ga Sr Ga Ga Ga Ga Sr Ga Ga Ga Ga Sr Ga Ga Ga Ga Sr Ga Ga Ga Ga Ra Ra Ra Ra Ra Ra Ra Ra Ra Ra Ra Ra Ra Ra Ra Ra", "substrate_atoms": 45, "positions_from_the_learned_potential_A": [[-0.0, 6.32, 7.09], [-0.0, 9.69, 7.64], [2.2, 8.48, 8.32], [2.2, 6.09, 9.39], [-4.41, 4.76, 9.94], [-0.0, 8.13, 10.94], [-0.0, 11.45, 11.98], [-4.41, 4.39, 12.52], [2.19, 7.84, 13.44], [-0.01, 6.55, 13.97], [-0.0, 9.85, 15.02], [2.24, 7.35, 15.99], [0.02, 6.04, 16.52], [2.25, 9.39, 17.56], [-0.01, 8.11, 17.99], [-4.41, 6.32, 7.09], [2.2, 3.93, 7.64], [-2.2, 8.48, 8.32], [-2.21, 6.09, 9.39], [4.4, 4.76, 9.94], [2.2, 2.37, 10.94], [2.2, 5.69, 11.98], [4.41, 4.39, 12.52], [-2.22, 7.84, 13.44], [-4.42, 6.54, 14.02], [2.2, 4.07, 15.05], [-2.2, 7.38, 15.99], [-4.4, 6.05, 16.62], [-2.29, 9.38, 17.63], [2.0, 2.45, 18.22], [4.4, 6.32, 7.09], [-2.2, 3.93, 7.64], [-0.0, 2.73, 8.32], [-0.0, 0.33, 9.39], [-0.0, 4.76, 9.94], [-2.21, 2.37, 10.94], [-2.2, 5.69, 11.98], [0.0, 4.39, 12.52], [-0.02, 2.08, 13.5], [4.39, 6.53, 14.03], [-2.21, 4.1, 15.03], [-0.01, 1.66, 16.13], [4.44, 5.99, 16.63], [-0.03, 3.83, 17.62], [-2.11, 2.42, 18.1], [3.13, 8.74, 31.31], [0.77, 9.92, 27.58], [2.85, 9.03, 23.52], [0.09, 10.94, 19.53], [-0.17, 5.86, 31.31], [-2.53, 7.04, 27.58], [-0.2, 6.04, 23.96], [-2.35, 6.1, 19.41], [4.78, 4.42, 31.31], [2.43, 5.6, 27.58], [4.82, 4.88, 23.76], [2.28, 6.02, 19.46], [1.48, 1.54, 31.31], [-0.88, 2.72, 27.58], [1.83, 1.67, 24.06], [-0.31, 2.92, 20.89]], "relaxed_positions_A": [[-0.0, 6.32, 7.09], [-0.0, 9.69, 7.64], [2.2, 8.48, 8.32], [2.2, 6.09, 9.39], [-4.41, 4.76, 9.94], [-0.0, 8.13, 10.94], [-0.0, 11.45, 11.98], [-4.41, 4.39, 12.52], [2.21, 7.82, 13.45], [-0.0, 6.53, 14.0], [-0.0, 9.8, 14.99], [2.22, 7.3, 15.98], [-0.0, 6.0, 16.55], [2.26, 9.34, 17.5], [0.0, 8.14, 18.01], [-4.41, 6.32, 7.09], [2.2, 3.93, 7.64], [-2.2, 8.48, 8.32], [-2.21, 6.09, 9.39], [4.4, 4.76, 9.94], [2.2, 2.37, 10.94], [2.2, 5.69, 11.98], [4.41, 4.39, 12.52], [-2.22, 7.82, 13.45], [-4.42, 6.51, 14.04], [2.19, 4.03, 15.02], [-2.21, 7.31, 15.98], [-4.41, 6.0, 16.62], [-2.27, 9.34, 17.52], [2.09, 2.46, 18.23], [4.4, 6.32, 7.09], [-2.2, 3.93, 7.64], [-0.0, 2.73, 8.32], [-0.0, 0.33, 9.39], [-0.0, 4.76, 9.94], [-2.21, 2.37, 10.94], [-2.2, 5.69, 11.98], [0.0, 4.39, 12.52], [-0.01, 2.05, 13.48], [4.41, 6.51, 14.04], [-2.2, 4.04, 15.01], [-0.0, 1.58, 16.09], [4.42, 5.99, 16.63], [-0.03, 3.72, 17.55], [-2.14, 2.45, 18.25], [3.13, 8.43, 31.32], [0.78, 9.6, 27.59], [3.12, 8.87, 23.76], [0.03, 11.12, 19.31], [-0.17, 5.55, 31.32], [-2.53, 6.72, 27.59], [-0.18, 6.03, 24.04], [-2.29, 6.05, 19.39], [4.78, 4.11, 31.32], [2.43, 5.28, 27.59], [4.84, 4.67, 23.71], [2.26, 5.95, 19.38], [1.48, 1.23, 31.32], [-0.88, 2.4, 27.59], [1.76, 1.57, 24.24], [-0.07, 2.97, 20.99]], "largest_force_eV_per_A": 0.035}, "notes_on_the_results": {"warnings": ["The joined cell has rearranged, moving an atom of Ra in Ra by 1.9 Å, and another search could end elsewhere."]}, "run_times": ["structure search with the learned potential PET-MAD and D3 (61 atoms): 91 s on 16 vCPUs (AMD EPYC).", "r²SCAN+rVV10 relaxation of a slab in our DFT code, 4 runs (16 to 61 atoms): 91 to 917 s each on 16 vCPUs (Intel Xeon).", "r²SCAN+rVV10 single point of a slab in our DFT code, 4 runs (16 to 61 atoms): 80 to 740 s each on 16 vCPUs (Intel Xeon).", "r²SCAN+rVV10 relaxation of a slab in our DFT code, 3 runs (45 atoms): 41 to 80 s each on 16 vCPUs (Intel Xeon).", "r²SCAN+rVV10 single point of a slab in our DFT code, 3 runs (45 atoms): 33 to 82 s each on 16 vCPUs (Intel Xeon)."]}